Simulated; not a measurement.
{"formula": "BaMg3Ga", "space_group": "P2_1/m", "property": "electric field gradients and quadrupole couplings", "method": {"name": "r²SCAN", "program": "dft", "known_error": "In our tests on 74 crystals, 83 quadrupole couplings of various elements lay typically 10% from the measured ones, and within 25% four times in five, though small ones can be far off."}, "notes": ["The gradients are for atoms at rest. Vzz is the tensor's principal value of largest size. A coupling is the size of eQVzz/h, for the isotope's tabulated quadrupole moment Q (Stone, IAEA, INDC(NDS)-0833, 2021). A site's number counts its element's sites in the structure's order."], "caution": "Some of these results are doubtful; see the notes after them.", "structure": {"cell": {"a": 7.881, "b": 4.654, "c": 7.986, "beta": 108.69}, "sites": [["Ba", "2e", 0.1937, 0.25, 0.1676], ["Mg", "2e", 0.0977, 0.25, 0.6336], ["Mg", "2e", 0.6463, 0.25, 0.109], ["Mg", "2e", 0.6559, 0.25, 0.4787], ["Ga", "2e", 0.4718, 0.25, 0.7364]], "relaxed_in": "r²SCAN", "starting_structure": "a calculated one from the Alexandria database"}, "values": {"sites": {"Ba": {"Vzz_1e21_V_per_m2": 8.45, "asymmetry": 0.43, "isotope": "137Ba", "quadrupole_coupling_size_MHz": 48.2, "highest_NQR_line_MHz": 24.9}, "Mg1": {"Vzz_1e21_V_per_m2": -1.41, "asymmetry": 0.17, "isotope": "25Mg", "quadrupole_coupling_size_MHz": 6.8, "highest_NQR_line_MHz": 2.03}, "Mg2": {"Vzz_1e21_V_per_m2": 0.64, "asymmetry": 0.79, "isotope": "25Mg", "quadrupole_coupling_size_MHz": 3.09, "highest_NQR_line_MHz": 0.848}, "Mg3": {"Vzz_1e21_V_per_m2": 0.4, "asymmetry": 0.61, "isotope": "25Mg", "quadrupole_coupling_size_MHz": 1.95, "highest_NQR_line_MHz": 0.55}, "Ga": {"Vzz_1e21_V_per_m2": -2.65, "asymmetry": 0.77, "Vzz_axis": "along b", "isotope": "69Ga", "quadrupole_coupling_size_MHz": 11.0, "highest_NQR_line_MHz": 5.99}}}, "ground_state": {"method": "r²SCAN", "program": "dft", "energy_above_hull_meV_per_atom": 40, "magnetic_order": "none"}, "notes_on_the_results": {"notes": ["At Ga, a coarser mesh of k-points changes the gradient by 6%.", "By Löwdin's projections, Ga's p orbital along the axis of Vzz holds 1.21 electrons, and the two across it 1.17 each on average. These counts move charge from anions to cations, so they compare only between sites with like neighbours, and to about 0.03 electron. In our tests an imbalance of under 0.2 electron followed the gradient poorly.", "At Ba, Mg1, Mg2 and Mg3, a coarser mesh of k-points may change the gradient by up to a quarter, or by 0.04 × 10²¹ V/m² where it is small."]}, "run_times": {"this_property": ["r²SCAN single point with electric field gradients, 2 runs (10 atoms): 21 s (686 k-points) and 34 s (1,458 k-points) on 16 vCPUs (AMD EPYC).", "r²SCAN single point (10 atoms, 336 k-points): 22 s on 16 vCPUs (AMD EPYC).", "Together these used 21 vCPU-minutes."]}}